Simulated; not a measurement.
{"formula": "ZrAlSi", "space_group": "Cmcm", "property": "plasma frequency and Fermi velocity", "method": {"name": "r²SCAN", "program": "The DFT code and BoltzTraP2 26.3.1", "known_error": "In our tests on 28 metals, its plasma frequencies missed the measured ones by 13% in the median and were mostly too high, most of all in the magnets Fe and FeSn, at 1.7 and 2.6 times the measured."}, "notes": ["BoltzTraP2 interpolated the bands from 345 irreducible k-points. The sums over the Fermi surface are at 300 K, without spin–orbit coupling. The plasma frequency is Drude's, unscreened. All electrons are taken to have one mean free path λ, which isn't calculated. Correlations that make electrons heavier are left out."], "values": {"plasma_frequency_eV": 4.51, "rms_fermi_velocity_1e5_m_per_s": 5.42, "resistivity_times_mean_free_path_1e-16_ohm_m2": 14.4, "lowest_plasma_frequency_eV": 3.94, "highest_plasma_frequency_eV": 5.11, "resistivity_times_mean_free_path_along_best_axis_1e-16_ohm_m2": 12.1, "resistivity_times_mean_free_path_along_worst_axis_1e-16_ohm_m2": 18.2}, "structure": {"cell": {"a": 3.946, "b": 9.421, "c": 5.452}, "sites": [["Zr", "4c", 0, 0.2993, 0.25], ["Al", "4a", 0, 0, 0], ["Si", "4c", 0, 0.6019, 0.25]], "relaxed_in": "r²SCAN", "starting_structure": "a calculated one from the Alexandria database"}, "ground_state": {"method": "r²SCAN", "program": "dft", "energy_above_hull_meV_per_atom": 56, "magnetic_order": "none"}, "notes_on_the_results": {"notes": ["The plasma frequency is 5.11 eV along c, 4.38 along b and 3.94 along a, with a root mean square of 4.51. On their own k-mesh, these sums have 0.45 states per eV and atom at the Fermi level.", "The resistivity times λ is 12.1 × 10⁻¹⁶ Ω m² along c, 14.2 along b and 18.2 along a, with a harmonic mean of 14.4."]}, "run_times": {"this_property": ["r²SCAN single point with band energies (6 atoms, 480 k-points, bands at 136 k-points): 9 s on 4 vCPUs (AMD EPYC).", "r²SCAN single point with band energies, 2 runs (6 atoms, 480 k-points): 5 s (bands at 345 k-points) and 6 s (bands at 320 k-points) on 16 vCPUs (AMD EPYC).", "BoltzTraP2, band interpolation and Boltzmann transport, 2 runs (6 atoms): 6 s (4 bands, 136 irreducible k-points) and 6 s (5 bands, 345 irreducible k-points) on 4 vCPUs (AMD EPYC).", "Together these used 4.3 vCPU-minutes."]}}